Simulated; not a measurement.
{"formula": "Ti5CrRu4", "space_group": "P4/mmm", "property": "optical response and colour of a metal", "method": {"name": "r²SCAN", "program": "dft", "known_error": "In our tests on 21 metals, its reflectance near 633 nm missed the measured one by 4 percentage points in the median, but by 19 to 28 in copper, TiN and AuAl₂, and in an earlier test by 38 in VN."}, "notes": ["The spectrum is that of independent particles, without local fields or spin–orbit coupling. The free electrons' damping isn't calculated, but taken as 0.1 eV. The transitions between bands are smeared by 0.1 eV, and their lifetimes, which would smooth peaks and dips, are left out.", "A reflectance is a flat surface's at normal incidence, and the colour is that of its mirror reflection in daylight. They and ε are means over polarisations. The film is free-standing and has that mean ε, and the sunlight is AM1.5G. The sphere is far smaller than the wavelength, and a value for a range is a mean over photon energy.", "These are the figures of the magnetic order that is given, and can change much with that order. The plasma energy and colour can be far off if the moments are false.", "The lowest plasmon is taken as the first energy at which ε₁ rises through zero with an ε₂ under 2, or under 5 if that zero is sharp. The strongest peak of energy loss can lie far higher. Over 8 eV ε₁ often grazes zero, so the plasmon can be many eV wide, and another zero could have counted. Its energy hasn't been tested against measurement.", "The remaining notes are on the crystal's structure and ground state.", "r²SCAN puts the magnetic metals Cr, Fe and Co too low in energy beside many of their compounds, so one that has been made can seem unstable, most of all where that element is among its competing phases.", "r²SCAN can give a metal moments that are too large, or that the real one lacks, and can choose the wrong order."], "values": {"unscreened_plasma_energy_of_free_electrons_eV": 4.13, "least_unscreened_plasma_energy_over_polarisations_eV": 3.33, "polarisation_of_plasmon_and_onset": "across c", "lowest_plasmon_eV": 10.71, "interband_onset_eV": null, "reflectance_percent": {"450 nm": 60, "550 nm": 59, "633 nm": 58, "650 nm": 57}, "permittivity_at_633_nm": {"ε1": 23, "ε2": 35}, "interband_ε2": {"0.5 eV": 41, "0.75 eV": 25, "1 eV": 18, "1.25 eV": 18, "1.5 eV": 20, "2 eV": 36, "3 eV": 29, "5 eV": 13}, "colour_CIELAB": {"L*": 81, "a*": 0, "b*": -1, "C*": 1}, "sunlight_absorbed_by_an_opaque_piece_percent": 44, "daylight_through_a_10_nm_film_percent": 11, "width_of_hyperbolic_range_eV": 0.0, "absorption_of_a_small_sphere_in_water_um2_per_um3": {"400 to 700 nm": 6.9, "700 to 1350 nm": 3.4}, "mean_interband_ε2_from_800_to_2500_nm": 22}, "structure": {"cell": {"a": 3.061, "c": 15.4}, "sites": [["Ti", "1a", 0, 0, 0], ["Ti", "2g", 0, 0, 0.2], ["Ti", "2g", 0, 0, 0.3987], ["Cr", "1d", 0.5, 0.5, 0.5], ["Ru", "2h", 0.5, 0.5, 0.0996], ["Ru", "2h", 0.5, 0.5, 0.2988]], "relaxed_in": "r²SCAN", "starting_structure": "a calculated one from the Alexandria database"}, "ground_state": {"method": "r²SCAN", "program": "dft", "energy_above_hull_meV_per_atom": 18, "magnetic_order": "ferromagnetic"}, "notes_on_the_results": {"notes": ["The free electrons' plasma energy is 4.13 eV (4.5 across c and 3.3 along c). The plasmon is given for light polarised across c, where the crystal conducts best. That polarisation's ε₁ first rises through zero at 0.92 eV, but with an ε₂ of 19 that is too damped to count as a plasmon. The lowest zero that is sharp, or has little loss, is the plasmon at 10.71 eV.", "Up to 8 eV, the mean ε₂ of the transitions between bands has a local peak of 37 at 2.1 eV. For light polarised across c, the ε₂ of the transitions between bands is already over 1 at 0.3 eV, the lowest energy that is looked at, so no onset is given. A clear window, in which it stays under 1 just above the plasmon, is looked for only where the plasmon lies under 5 eV.", "Between 0.5 and 5 eV, a small sphere of it in water absorbs with its most prominent peak at 0.95 eV, where its cross-section for each volume is 4.5 μm² per μm³ and ε is 2.0 + 18i for the polarisation that absorbs most. By 5 eV that cross-section has risen further, to 33. The sphere's plasmon needs ε₁ near −3.5 and a small ε₂.", "From 3.26 eV to 3.55 eV, ε₁ is negative for one polarisation and positive for another, and that is the widest of several such stretches. But to count as hyperbolic it has to be larger in size than ε₂ in both, and no such range is 0.05 eV wide. Within that stretch it comes nearest at 3.51 eV, where ε is 0.94 + 27i across c and −0.81 + 25i along c."]}, "run_times": {"this_property": ["r²SCAN single point with independent-particle optics (10 atoms, 676 k-points, 338-point k-mesh for the optics, 166 bands, k·p interpolation between the k-points, spin-polarised): 76 s on 16 vCPUs (AMD EPYC)."]}}